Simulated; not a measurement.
{"material": "amorphous SiO₂/largely crystalline HfO₂ with an oxide layer of 50% Dy and 50% Y", "family": "dipole layers between amorphous silica and largely crystalline hafnia", "design": {"dopant": "Dy", "codopant": "Y", "share": 50}, "added_cations_1e14_per_cm2": {"Dy": 3.63, "Y": 3.63}, "method": "Learned potentials made this structure. NEP89 quenched the two films, and PET-MAD relaxed them, and then, with every mass set to 25 u, melted the middle of the stack at 5000 K, held it at 3200 K for 4.5 ps, cooled it to 1400 K in 9 ps and then to 100 K, and relaxed it. r²SCAN in our DFT code at 500 eV (PAW, Γ point, dipole correction) then relaxed it for up to 12 steps, towards 0.12 eV/Å. Atoms tagged 0 stayed where the potentials put them, and those tagged 2 moved as one body. The undoped stacks' and crystalline oxides' values were calculated beforehand in our DFT code, with the same PAW files. A threshold shift is the vacuum step of a blank, which is the same stack with a layer of HfO₂, less this stack's. The learned potential is poor for open 4f shells, so it melted Y in place of Dy, and only the DFT relaxation tells the two apart. There Dy is trivalent, with its 4f electrons held in the core, so their levels are left out of the gap.", "check_against_measurements": "This method missed its check: for six elements, differences between mean shifts were 0.32 V off, where 0.25 was allowed and predicting no change gives 0.44. That supports a large change's direction, and not its size. The other quantities are unchecked. Measured with Dy alone, in other stacks: about −0.25 V from a 1 nm cap, of which an unknown share reached the interface (Van Elshocht et al., Journal of Vacuum Science and Technology B 27, 209, 2009). Measured with Y alone, in other stacks: −0.14 V for 0.1 nm of its oxide, and −0.22 V for 0.7 nm (Zheng et al., IEEE Transactions on Electron Devices, 2022).", "limits": "There is no silicon channel, gate metal or fixed charge, and the layer was put at the interface by hand. The potentials have no explicit long-range electrostatics. PET-MAD's energies favour large dipoles more than r²SCAN's do, so it probably exaggerates differences between layers. The slab's free faces can set its gap. The melt's height is fixed by an assumed volume for each oxide, which the added thickness mostly repeats.", "note": "This is one small glass. Its step scatters from glass to glass by 0.6 to 1.2 V, depending on the layer, so only the mean of many is a prediction. A state's shares are as our DFT code divides it among the atoms, and another division would give other shares.", "caution": "Some of these results are doubtful; see the notes after them.", "zero_of_the_shifts": "The blank only adds HfO₂ to HfO₂, which should shift nothing, yet its vacuum step lies 0.26 ± 0.05 V from that of the stack with no layer, for an unknown cause. So the zero of these shifts is unsure by about that much, and those from the blank were mostly more negative than the measured ones.", "threshold_shift_of_all_cells_V": {"mean": -0.301, "standard_error": 0.07, "cells": 128, "mean_from_the_stack_with_no_layer": -0.036}, "r2SCAN": {"vacuum_step_hafnia_less_silica_eV": -0.29, "slab_gap_eV": 4.05, "highest_filled_state_shares": {"Si": 0.0, "O": 0.93, "Hf": 0.03, "Y": 0.01, "Dy": 0.02}, "lowest_empty_state_shares": {"Si": 0.26, "O": 0.68, "Hf": 0.01, "Y": 0.02, "Dy": 0.03}, "threshold_shift_V": -0.951, "largest_force_left_eV_per_angstrom": 0.95, "dopants": {"Dy": {"effective_coordination_number": 5.12, "oxygen_bond_angstrom": 2.272, "share_of_its_oxygens_on_Si": 0.38, "share_of_its_oxygens_on_Hf": 0.62}, "Y": {"effective_coordination_number": 5.51, "oxygen_bond_angstrom": 2.283, "share_of_its_oxygens_on_Si": 0.4, "share_of_its_oxygens_on_Hf": 0.6}}, "Si_O_Si_bridges": 40, "oxygens_on_one_Si": 15, "O_O_bonds": 0}, "structure_from_the_learned_potentials": {"cell_angstrom": [10.5, 10.5, 29.0], "elements": "Si Si O O O O Si Si O Si Si Si O O Si O O O O O Si Si Si O Si Si O O Si Si O Si O O O O O Si Si O O O O O O O O O O O Si O Si O O O Si O O O Si O O O O O O O O Si Si O O O O O Hf Hf Hf O O O Hf O O O O O Hf O Hf O Hf O O O O Hf O O Hf O Hf Hf Hf O O Hf Hf O Hf O O O O O Hf O O O O O Hf Hf Hf O Hf O Hf O O O O O O Hf O O O O O Hf O Hf O O Y Y Dy O O O O Dy O O O Y Y Dy O O O Dy", "tags": "11101110100010000010101010011111000100001110011001001010010111100110010111211111121212222121212112221222111211222212111221212112221111222222112111111111111111111111", "positions_angstrom": [[2.066, 1.602, 11.652], [8.104, 1.087, 9.266], [1.793, 5.649, 9.624], [2.651, 1.291, 7.265], [3.021, 1.541, 12.939], [7.766, 6.633, 12.612], [3.856, 8.065, 12.45], [8.625, 1.405, 6.156], [5.333, 7.11, 11.857], [2.862, 2.906, 7.196], [1.826, 6.92, 8.549], [10.411, 3.842, 6.106], [9.251, 3.881, 17.618], [6.499, 3.457, 7.429], [7.624, 4.631, 7.473], [4.256, 3.054, 6.274], [7.015, 5.874, 6.65], [8.949, 10.359, 5.733], [6.998, 9.122, 12.748], [7.37, 8.236, 5.608], [9.923, 0.123, 11.727], [3.783, 0.12, 7.303], [2.665, 4.3, 10.022], [3.461, 9.398, 6.272], [6.961, 7.785, 11.842], [7.291, 8.768, 8.814], [8.755, 1.414, 7.799], [7.648, 2.161, 16.05], [7.641, 10.242, 13.758], [7.68, 3.978, 10.344], [8.846, 0.516, 12.953], [5.112, 5.318, 11.798], [2.096, 7.242, 5.403], [6.136, 8.044, 7.924], [7.091, 1.838, 5.67], [0.439, 5.653, 16.42], [9.135, 4.276, 7.019], [0.604, 6.722, 5.89], [6.324, 7.329, 6.46], [3.176, 3.6, 8.654], [8.182, 9.91, 15.23], [0.476, 1.402, 12.143], [7.385, 2.416, 9.883], [7.843, 4.937, 9.037], [9.776, 2.42, 5.524], [7.364, 8.048, 10.297], [1.751, 8.322, 9.443], [1.421, 3.504, 6.689], [3.222, 7.095, 7.726], [8.947, 4.04, 11.283], [3.409, 7.758, 6.247], [8.639, 8.682, 7.855], [6.722, 2.358, 14.754], [4.869, 7.239, 5.739], [3.725, 9.002, 11.15], [10.0, 7.893, 5.625], [8.78, 8.806, 6.206], [2.135, 0.421, 10.515], [7.026, 10.352, 9.062], [6.393, 4.639, 11.132], [9.89, 4.415, 16.188], [5.082, 5.013, 13.373], [2.025, 3.088, 10.909], [5.224, 0.85, 7.078], [3.758, 9.966, 8.764], [7.499, 3.41, 13.776], [3.861, 4.942, 10.902], [0.204, 5.249, 5.269], [0.657, 6.54, 7.507], [2.773, 9.533, 9.961], [5.748, 2.313, 6.557], [9.238, 0.582, 10.314], [3.771, 5.656, 19.162], [8.91, 2.488, 19.716], [7.856, 2.448, 23.725], [2.279, 7.84, 16.512], [4.886, 7.554, 19.585], [5.104, 4.244, 19.6], [9.793, 7.631, 19.685], [3.402, 5.475, 16.404], [0.696, 0.917, 17.996], [2.606, 5.952, 23.719], [10.438, 7.739, 16.089], [10.297, 2.45, 23.668], [10.195, 7.583, 14.217], [7.858, 5.946, 23.72], [2.599, 9.451, 23.723], [10.251, 7.703, 21.711], [9.002, 7.7, 23.298], [0.547, 9.654, 16.293], [6.415, 9.447, 22.198], [8.892, 5.886, 19.342], [9.003, 0.697, 23.3], [0.913, 5.916, 20.064], [7.528, 4.194, 21.908], [8.668, 7.818, 17.116], [6.094, 0.961, 18.028], [3.749, 0.699, 23.298], [5.001, 0.698, 21.713], [7.53, 0.695, 21.912], [2.224, 2.265, 18.183], [5.002, 7.697, 21.711], [3.749, 7.7, 23.295], [3.752, 4.2, 23.3], [9.898, 0.622, 19.614], [5.709, 9.443, 19.957], [5.167, 2.702, 15.03], [1.166, 5.952, 22.192], [7.138, 5.423, 14.101], [6.169, 5.977, 20.102], [6.416, 5.946, 22.197], [7.529, 7.699, 21.91], [5.001, 4.198, 21.715], [10.253, 0.699, 21.712], [8.795, 9.353, 19.691], [10.298, 5.952, 23.665], [2.158, 6.141, 17.957], [5.872, 7.601, 17.836], [3.81, 2.674, 19.336], [2.279, 7.703, 21.904], [2.281, 0.702, 21.906], [3.111, 8.035, 18.872], [6.415, 2.445, 22.198], [7.513, 2.423, 18.227], [1.163, 9.452, 22.193], [0.958, 2.423, 20.069], [4.888, 0.812, 19.56], [10.293, 9.452, 23.667], [1.166, 2.451, 22.195], [2.604, 2.451, 23.724], [6.351, 4.107, 18.011], [0.698, 4.884, 13.114], [6.226, 6.375, 15.476], [6.243, 2.435, 20.084], [5.04, 9.447, 23.666], [9.003, 4.196, 23.295], [5.046, 2.447, 23.672], [5.048, 5.951, 23.671], [7.851, 9.448, 23.731], [2.28, 4.201, 21.908], [0.902, 9.561, 19.959], [10.294, 4.188, 19.541], [10.252, 4.197, 21.71], [1.796, 9.399, 18.055], [8.595, 5.19, 15.504], [8.664, 0.668, 17.879], [4.19, 0.595, 14.802], [7.452, 6.018, 17.539], [3.318, 3.958, 14.989], [10.338, 3.095, 15.333], [2.792, 2.191, 16.202], [3.221, 0.318, 18.501], [4.213, 8.845, 13.797], [0.53, 6.947, 12.462], [2.71, 7.003, 12.613], [10.471, 9.154, 11.772], [1.431, 4.14, 18.198], [9.916, 3.316, 13.011], [4.414, 7.647, 15.865], [7.066, 9.53, 17.333], [0.589, 7.64, 18.2], [5.131, 9.691, 16.128], [6.46, 0.892, 13.953], [9.814, 0.934, 16.105]]}, "structure_after_r2SCAN": {"cell_angstrom": [10.5, 10.5, 29.0], "elements": "Si Si O O O O Si Si O Si Si Si O O Si O O O O O Si Si Si O Si Si O O Si Si O Si O O O O O Si Si O O O O O O O O O O O Si O Si O O O Si O O O Si O O O O O O O O Si Si O O O O O Hf Hf Hf O O O Hf O O O O O Hf O Hf O Hf O O O O Hf O O Hf O Hf Hf Hf O O Hf Hf O Hf O O O O O Hf O O O O O Hf Hf Hf O Hf O Hf O O O O O O Hf O O O O O Hf O Hf O O Y Y Dy O O O O Dy O O O Y Y Dy O O O Dy", "tags": "11101110100010000010101010011111000100001110011001001010010111100110010111211111121212222121212112221222111211222212111221212112221111222222112111111111111111111111", "positions_angstrom": [[1.878, 1.614, 11.528], [8.152, 1.043, 9.276], [1.734, 5.64, 9.605], [2.651, 1.291, 7.265], [2.878, 1.744, 12.759], [7.579, 6.411, 12.401], [3.752, 7.894, 12.249], [8.625, 1.405, 6.156], [5.185, 6.941, 11.578], [2.862, 2.906, 7.196], [1.826, 6.92, 8.549], [10.411, 3.842, 6.106], [9.019, 3.762, 17.173], [6.499, 3.457, 7.429], [7.624, 4.631, 7.473], [4.256, 3.054, 6.274], [7.015, 5.874, 6.65], [8.949, 10.359, 5.733], [6.812, 8.894, 12.56], [7.37, 8.236, 5.608], [9.903, -0.087, 11.685], [3.783, 0.12, 7.303], [2.504, 4.223, 9.975], [3.461, 9.398, 6.272], [6.818, 7.58, 11.666], [7.291, 8.768, 8.814], [8.755, 1.414, 7.799], [7.587, 1.917, 15.614], [7.495, 9.925, 13.594], [7.718, 3.995, 10.358], [8.788, 0.187, 12.907], [5.001, 5.166, 11.664], [2.096, 7.242, 5.403], [6.136, 8.044, 7.924], [7.091, 1.838, 5.67], [0.382, 5.322, 16.045], [9.135, 4.276, 7.019], [0.604, 6.722, 5.89], [6.324, 7.329, 6.46], [3.176, 3.6, 8.654], [7.995, 9.483, 15.043], [0.345, 1.271, 12.115], [7.571, 2.407, 9.943], [7.843, 4.937, 9.037], [9.776, 2.42, 5.524], [7.364, 7.933, 10.196], [1.722, 8.33, 9.384], [1.421, 3.504, 6.689], [3.222, 7.095, 7.726], [8.967, 4.264, 11.316], [3.409, 7.758, 6.247], [8.639, 8.682, 7.855], [6.547, 2.069, 14.386], [4.869, 7.239, 5.739], [3.685, 9.015, 11.1], [10.0, 7.893, 5.625], [8.78, 8.806, 6.206], [2.036, 0.409, 10.433], [7.026, 10.352, 9.062], [6.284, 4.495, 10.985], [9.91, 4.037, 15.817], [4.968, 4.908, 13.236], [1.66, 3.026, 10.668], [5.224, 0.85, 7.078], [3.758, 9.966, 8.764], [7.214, 3.051, 13.294], [3.708, 4.678, 10.916], [0.204, 5.249, 5.269], [0.657, 6.54, 7.507], [2.725, 9.541, 9.924], [5.748, 2.313, 6.557], [9.258, 0.397, 10.257], [3.636, 5.314, 18.774], [8.822, 2.169, 19.216], [7.754, 2.08, 23.239], [2.104, 7.44, 15.92], [4.76, 7.17, 19.137], [4.944, 3.857, 19.136], [9.715, 7.319, 19.178], [3.295, 5.084, 15.97], [0.576, 0.531, 17.514], [2.504, 5.584, 23.233], [10.359, 7.352, 15.678], [10.196, 2.082, 23.182], [9.996, 7.158, 13.82], [7.756, 5.578, 23.234], [2.498, 9.083, 23.236], [10.15, 7.335, 21.225], [8.901, 7.331, 22.812], [0.435, 9.279, 15.837], [6.314, 9.079, 21.712], [8.821, 5.528, 19.11], [8.902, 0.328, 22.814], [0.853, 5.539, 19.591], [7.427, 3.826, 21.422], [8.679, 7.346, 16.914], [5.975, 0.631, 17.552], [3.648, 0.33, 22.812], [4.9, 0.329, 21.227], [7.429, 0.327, 21.426], [2.092, 1.883, 17.716], [4.9, 7.328, 21.225], [3.648, 7.332, 22.809], [3.65, 3.831, 22.814], [9.807, 0.294, 19.139], [5.611, 9.085, 19.454], [5.017, 2.4, 14.732], [1.064, 5.584, 21.706], [7.09, 5.073, 13.796], [6.083, 5.588, 19.591], [6.314, 5.578, 21.711], [7.428, 7.331, 21.424], [4.9, 3.83, 21.229], [10.151, 0.33, 21.226], [8.672, 9.029, 19.213], [10.197, 5.583, 23.179], [2.074, 5.736, 17.45], [5.838, 7.218, 17.496], [3.683, 2.303, 18.864], [2.178, 7.335, 21.418], [2.179, 0.334, 21.42], [3.166, 7.662, 18.094], [6.313, 2.076, 21.712], [7.38, 2.082, 17.763], [1.062, 9.084, 21.707], [0.847, 2.029, 19.598], [4.772, 0.456, 19.086], [10.192, 9.084, 23.181], [1.065, 2.083, 21.709], [2.503, 2.083, 23.238], [6.182, 3.726, 17.558], [0.994, 4.515, 13.07], [6.39, 5.947, 15.326], [6.132, 2.072, 19.611], [4.939, 9.079, 23.179], [8.901, 3.828, 22.809], [4.945, 2.079, 23.186], [4.947, 5.583, 23.185], [7.749, 9.08, 23.244], [2.179, 3.833, 21.422], [0.802, 9.178, 19.466], [10.183, 3.863, 19.105], [10.151, 3.829, 21.224], [1.708, 9.022, 17.544], [8.914, 4.586, 14.581], [8.554, 0.352, 17.442], [4.119, 0.275, 14.744], [7.339, 5.618, 17.428], [3.04, 3.571, 14.432], [10.473, 2.641, 15.166], [2.715, 1.751, 15.798], [3.094, -0.05, 18.073], [4.124, 8.523, 13.648], [0.478, 6.585, 12.149], [2.58, 6.863, 12.238], [10.534, 8.978, 11.677], [1.266, 3.739, 17.724], [9.869, 3.252, 13.002], [4.363, 7.215, 15.607], [7.01, 9.134, 17.127], [0.598, 7.276, 17.771], [5.038, 9.284, 15.932], [6.303, 0.546, 13.729], [9.69, 0.525, 15.652]]}, "notes_on_the_results": {"known_limit": "Where our DFT code holds a lanthanide's 4f shell in the core, it uses pslibrary's PAW files with an added f projector. That projector was set by agreement with VASP, so a repeat in VASP isn't wholly independent. "}, "run_times": ["melt and quench of 2 cells with the learned potential PET-MAD, 64 runs (164 atoms): 2,441 to 5,552 s each on 4 vCPUs (AMD EPYC, Intel Xeon).", "r²SCAN relaxation in our DFT code, 128 runs (164 atoms): 108 to 2,228 s each on 16 vCPUs (AMD EPYC, Intel Xeon).", "HSE06 single point in our DFT code, 4 runs (164 atoms): 458 to 1,429 s each on 16 vCPUs (AMD EPYC, Intel Xeon)."]}